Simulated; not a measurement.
{"formula": "ScPtSi", "space_group": "Pnma", "property": "plasma frequency and Fermi velocity", "method": {"name": "r²SCAN", "program": "The DFT code and BoltzTraP2 26.3.1", "known_error": "In our tests on 28 metals, its plasma frequencies missed the measured ones by 13% in the median and were mostly too high, most of all in the magnets Fe and FeSn, at 1.7 and 2.6 times the measured."}, "notes": ["BoltzTraP2 interpolated the bands from 1211 irreducible k-points. The sums over the Fermi surface are at 300 K, without spin–orbit coupling. The plasma frequency is Drude's, unscreened. All electrons are taken to have one mean free path λ, which isn't calculated. Correlations that make electrons heavier are left out."], "values": {"plasma_frequency_eV": 3.87, "rms_fermi_velocity_1e5_m_per_s": 5.17, "resistivity_times_mean_free_path_1e-16_ohm_m2": 17.8, "lowest_plasma_frequency_eV": 3.02, "highest_plasma_frequency_eV": 5.1, "resistivity_times_mean_free_path_along_best_axis_1e-16_ohm_m2": 10.1, "resistivity_times_mean_free_path_along_worst_axis_1e-16_ohm_m2": 32.7}, "structure": {"cell": {"a": 6.61, "b": 4.138, "c": 7.27}, "sites": [["Sc", "4c", 0.0023, 0.25, 0.2011], ["Pt", "4c", 0.2995, 0.25, 0.9159], ["Si", "4c", 0.1912, 0.25, 0.5923]], "relaxed_in": "r²SCAN", "starting_structure": "a calculated one from the Materials Project"}, "ground_state": {"method": "r²SCAN", "program": "dft", "energy_above_hull_meV_per_atom": 0, "magnetic_order": "none"}, "notes_on_the_results": {"notes": ["The plasma frequency is 5.10 eV along b, 3.11 along a and 3.02 along c, with a root mean square of 3.87.", "The resistivity times λ is 10.1 × 10⁻¹⁶ Ω m² along b, 25.3 along a and 32.7 along c, with a harmonic mean of 17.8."]}, "run_times": {"this_property": ["r²SCAN single point with band energies, 7 runs (12 atoms, 224 k-points): from 5 s (bands at 81 k-points) to 38 s (bands at 440 k-points) on 16 vCPUs, summing to 2.2 min.", "BoltzTraP2, band interpolation and Boltzmann transport, 4 runs (12 atoms, 6 bands): from 3 s (81 irreducible k-points) to 9 s (1,211 irreducible k-points) on 4 vCPUs (Intel Xeon), summing to 21 s.", "Together these used 37 vCPU-minutes."]}}